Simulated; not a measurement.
{"material": "amorphous As₁₃Se₈₇", "family": "infrared chalcogenide glasses", "design": {"base": "Se", "second": "As", "second_percent": 13, "third": null, "third_percent": 0, "fourth": null, "fourth_percent": 0}, "nominal_atomic_percent": {"As": 13.0, "Se": 87.0}, "method": "One cell of this glass, which learned potentials quenched from the melt and DFT then relaxed. One cell's values scatter about the glass's. The melts were cooled under a load, which was chosen to bring six trial glasses near their measured densities. So fast a quench leaves more disorder than a real glass has, and the composition may really crystallise or unmix. VASP then calculated the cells in r²SCAN+rVV10 at one k-point, without spin. A cell counts as relaxed if no force is over 0.15 eV/Å. A learned potential proposes how the ions follow a strain or a field, and directions in which it slides are pinned. That can leave one cell's modulus a fifth too high. The moduli are Voigt's averages, an upper bound. Neighbours are counted within 0.4 Å of the sum of their covalent radii but not across four-membered rings, and their means are over the atoms. The mean bond length averages each kind of bond's median. The formation energy is from the elements' crystals and molecules, whose runs had their own cutoff and k-meshes, with no correction. The electrons' responses are plain r²SCAN's. The spectrum is of independent electrons on a finer mesh, with the empty bands raised by HSE06's shift. Tauc's line is fitted where α is 100,000 to 400,000 per cm. The index is at 1550 nm, from that spectrum alone. The index leaves out the defects' absorption, below the Tauc gap or under 0.25 eV in r²SCAN. A nearly gapless cell's index can be a fifth from the others'.", "check_against_measurements": {"summary": "Against measurements on chalcogenide films and glasses, this method's mean error, and its root-mean-square error in a change, were: density 3% low and 4% (32 cases, and 1 with no value); Young's modulus 14% low and 20% (32 cases); index 7% high and 11% (18 cases); dielectric constant κ 4% high and 24% (8 cases, and 2 with no value); Tauc gap 22% low and 29% (27 cases). Over amorphous materials of all sorts, they were 1% high and 2% for 50 bond lengths, and 1% high and 13% for 53 coordination numbers. Between like materials the Tauc gap did no better than predicting no change. There were too few cases to judge dielectric constant κ. No formation energy or thermal conductivity was compared.", "properties": {"density": {"bar": "met", "least_change_taken_as_resolved": "10%"}, "Young's modulus": {"bar": "missed, with an error in a change of 20%, against a bar of 13% and 44% for predicting no change", "least_change_taken_as_resolved": "22%"}, "refractive index": {"bar": "missed, with an error in a change of 11%, against a bar of 3.5% and 22% for predicting no change", "least_change_taken_as_resolved": "13%"}, "mean bond length": {"bar": "missed, with an error in a change of 2.7% among films, against a bar of 2% and 22% for predicting no change", "least_change_taken_as_resolved": "4%"}, "mean coordination number": {"bar": "missed, with an error in a change of 13% (15% among films), against a bar of 10% and 69% for predicting no change", "least_change_taken_as_resolved": "17%"}}, "failed": {"Tauc gap, between like materials": "an error in a change of 29%, against a bar of 9% and 24% for predicting no change"}}, "atoms_in_the_cell": {"As": 14, "Se": 90}, "density_g_per_cm3": 4.291, "youngs_modulus_gpa": 13.372, "mean_coordination": 2.135, "mean_bond_length_angstrom": 2.384, "formation_energy_ev_per_atom": 0.048, "static_dielectric_constant": 8.715, "refractive_index": 2.715, "tauc_gap_ev": 1.355, "bulk_modulus_gpa": 11.435, "shear_modulus_gpa": 5.123, "electronic_dielectric_constant": 7.202, "hse06_gap_between_levels_at_gamma_ev": 1.801, "failures": [], "structure_from_the_learned_potential": {"cubic_cell_side_angstrom": 14.662, "positions_angstrom": {"As": [[0.859, 7.448, 10.905], [4.946, 9.509, 2.413], [3.686, 7.474, 8.592], [7.822, 4.344, 12.042], [13.345, 7.49, 13.477], [4.082, 4.121, 3.771], [10.476, 8.795, 14.026], [6.49, 13.194, 3.877], [8.727, 9.601, 2.054], [2.396, 9.616, 6.266], [9.882, 12.71, 2.809], [10.505, 1.302, 7.904], [4.218, 0.968, 4.074], [3.178, 11.549, 0.1]], "Se": [[0.929, 8.582, 1.759], [0.06, 2.116, 6.203], [1.602, 3.889, 5.954], [8.133, 0.674, 8.055], [3.455, 13.443, 13.286], [8.603, 4.085, 14.29], [5.669, 7.166, 0.025], [13.743, 3.154, 1.851], [4.984, 10.0, 12.322], [7.707, 2.11, 6.175], [6.35, 8.267, 3.905], [13.555, 5.944, 5.725], [10.154, 10.847, 0.556], [10.847, 8.134, 8.395], [3.146, 6.717, 10.813], [0.463, 6.015, 12.813], [5.157, 3.42, 7.253], [10.797, 11.276, 4.526], [12.824, 13.41, 7.149], [0.073, 7.159, 7.353], [8.338, 12.592, 6.781], [0.568, 11.206, 6.314], [11.234, 5.825, 11.424], [1.454, 14.521, 1.237], [11.86, 7.413, 4.99], [8.709, 10.675, 5.416], [9.829, 3.236, 6.661], [12.369, 2.961, 3.758], [5.824, 13.59, 13.131], [6.268, 11.827, 9.717], [5.905, 8.346, 9.083], [9.765, 9.615, 11.784], [3.106, 0.609, 8.764], [10.562, 4.515, 9.58], [6.377, 4.666, 8.785], [9.431, 4.986, 3.116], [10.001, 7.136, 6.322], [0.049, 12.373, 11.747], [7.481, 4.674, 4.339], [12.657, 1.142, 11.024], [8.492, 11.74, 8.98], [2.733, 3.313, 1.939], [3.976, 3.966, 0.05], [0.894, 12.318, 0.499], [14.413, 5.383, 1.778], [12.529, 6.442, 0.803], [8.591, 14.398, 3.92], [8.73, 7.698, 0.55], [2.847, 4.099, 7.905], [13.221, 3.02, 7.774], [2.803, 13.0, 9.242], [9.017, 6.464, 11.903], [6.2, 13.902, 10.861], [10.273, 2.822, 2.735], [11.776, 11.846, 8.522], [13.426, 2.788, 12.588], [14.613, 11.372, 4.045], [7.076, 6.736, 7.839], [8.615, 0.558, 13.564], [6.037, 4.38, 2.41], [14.356, 5.953, 9.408], [14.153, 1.41, 9.322], [5.57, 14.549, 5.757], [13.416, 10.461, 11.701], [14.008, 9.205, 3.381], [3.791, 1.656, 10.785], [7.547, 2.122, 0.339], [3.493, 6.256, 14.463], [5.236, 14.477, 2.223], [10.905, 1.04, 13.878], [2.204, 3.21, 11.421], [6.716, 10.814, 1.398], [14.533, 9.398, 14.467], [0.687, 0.217, 3.399], [3.089, 6.359, 3.753], [3.867, 11.251, 3.779], [4.368, 10.961, 6.046], [12.496, 9.589, 7.801], [0.495, 12.662, 9.407], [4.676, 7.215, 5.216], [11.899, 13.994, 2.482], [2.425, 14.243, 4.858], [2.795, 9.698, 13.205], [11.181, 11.426, 11.996], [0.901, 2.119, 13.126], [11.3, 0.061, 5.988], [9.454, 2.921, 10.904], [11.973, 13.844, 0.141], [6.006, 7.87, 12.489], [2.456, 9.546, 8.689]]}}, "structure_relaxed_by_dft": {"cubic_cell_side_angstrom": 14.668, "positions_angstrom": {"As": [[0.541, 7.565, 10.802], [5.074, 9.69, 2.459], [3.419, 7.498, 8.564], [7.939, 4.25, 11.984], [13.189, 7.67, 13.573], [4.339, 4.292, 3.812], [10.17, 8.523, 13.937], [6.537, 13.187, 4.025], [8.73, 9.596, 2.135], [2.133, 9.75, 6.174], [10.047, 12.483, 2.955], [10.668, 1.409, 7.734], [4.279, 1.033, 4.385], [3.317, 11.624, 0.197]], "Se": [[0.806, 8.747, 1.794], [0.392, 2.722, 5.909], [1.964, 4.429, 6.263], [8.3, 0.828, 7.915], [3.645, 13.595, 13.511], [8.752, 4.029, 14.223], [5.447, 6.743, 0.114], [13.891, 3.16, 1.599], [5.163, 9.844, 12.646], [7.889, 2.172, 5.974], [6.343, 8.494, 4.109], [13.314, 5.904, 5.638], [10.349, 10.537, 0.603], [10.541, 7.947, 8.188], [2.881, 6.986, 10.848], [0.274, 6.207, 12.798], [5.33, 3.359, 7.417], [10.917, 11.154, 4.815], [12.506, 13.322, 7.829], [14.49, 7.156, 7.271], [8.31, 12.539, 6.82], [0.325, 11.354, 6.343], [11.194, 6.041, 11.218], [1.481, 14.605, 1.497], [11.711, 7.44, 4.834], [8.743, 10.609, 5.487], [10.005, 3.295, 6.403], [12.606, 2.832, 3.56], [5.993, 13.51, 13.158], [5.975, 11.958, 9.664], [5.678, 8.285, 9.061], [9.546, 9.763, 11.825], [3.192, 0.479, 8.989], [10.562, 4.62, 9.442], [6.72, 4.717, 8.701], [9.686, 4.741, 2.709], [9.739, 7.16, 6.008], [14.562, 12.332, 11.887], [7.819, 4.69, 4.099], [12.869, 1.192, 10.638], [8.185, 11.542, 8.989], [2.808, 3.142, 2.308], [3.762, 3.495, 0.191], [1.04, 12.484, 0.543], [14.487, 5.414, 1.693], [12.549, 6.534, 0.914], [8.746, 14.23, 3.956], [8.385, 7.714, 0.653], [3.107, 3.839, 8.225], [13.373, 3.22, 7.482], [2.788, 12.908, 9.442], [8.934, 6.473, 11.773], [6.257, 13.962, 10.889], [10.485, 2.528, 2.615], [11.25, 11.507, 8.56], [13.454, 3.01, 12.048], [14.394, 11.511, 4.063], [6.861, 6.824, 7.661], [9.006, 0.454, 13.42], [6.231, 4.18, 2.342], [14.264, 5.893, 9.31], [14.333, 1.475, 8.874], [5.715, 14.538, 5.943], [13.197, 10.479, 11.641], [13.814, 9.338, 3.357], [3.851, 1.561, 11.023], [7.875, 1.957, 0.215], [3.295, 5.753, 14.422], [5.315, 14.648, 2.483], [11.29, 0.827, 13.826], [2.355, 3.262, 11.544], [6.865, 11.056, 1.526], [14.445, 9.564, 14.505], [0.704, 0.095, 3.698], [3.293, 6.419, 3.266], [3.814, 11.362, 3.774], [4.177, 11.009, 6.056], [12.253, 9.417, 7.801], [0.434, 12.882, 9.625], [4.375, 7.517, 5.007], [11.985, 13.896, 2.561], [2.512, 14.209, 5.117], [2.853, 9.859, 13.228], [11.019, 11.479, 12.196], [0.77, 2.397, 13.093], [11.63, 14.605, 6.051], [9.715, 2.968, 10.886], [12.182, 13.62, 0.237], [5.767, 7.562, 12.62], [2.143, 9.553, 8.585]]}}, "run_times": ["melt and quench on a learned NEP in LAMMPS, and an anneal on PET-MAD-S 1.6, 6 runs (97 to 104 atoms): 634 to 1,070 s each on 4 vCPUs (AMD EPYC, Intel Xeon).", "r²SCAN+rVV10 relaxation in VASP, 6 runs (97 to 104 atoms): 883 to 2,355 s each on 16 vCPUs (AMD EPYC, Intel Xeon).", "r²SCAN response to a field in VASP, 4 runs (97 to 104 atoms): 2,349 to 4,725 s each on 16 vCPUs (AMD EPYC, Intel Xeon).", "r²SCAN+rVV10 force constants in VASP, 4 runs (97 to 104 atoms): 482 to 863 s each on 16 vCPUs (AMD EPYC, Intel Xeon).", "r²SCAN+rVV10 elastic constants in VASP, 6 runs (97 to 104 atoms): 989 to 1,861 s each on 16 vCPUs (AMD EPYC, Intel Xeon).", "HSE06 levels in VASP, 4 runs (97 to 104 atoms): 158 to 245 s each on 16 vCPUs (AMD EPYC).", "r²SCAN optical spectrum in VASP, 4 runs (97 to 104 atoms): 459 to 831 s each on 16 vCPUs (AMD EPYC, Intel Xeon)."]}